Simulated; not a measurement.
{"material": "PbZrO₃/PbZr₀.₅Ti₀.₅O₃ on PbZr₀.₅Ti₀.₅O₃(001)", "family": "junctions of perovskite oxides", "design": {"substrate": "PbZr0.5Ti0.5O3", "face": "001", "first": "PbZrO3", "second": "PbZr0.5Ti0.5O3"}, "junction": "PbZrO₃/PbZr₀.₅Ti₀.₅O₃ on PbZr₀.₅Ti₀.₅O₃(001)", "structure": "perovskite", "substrate": "PbZr₀.₅Ti₀.₅O₃", "face": "(001)", "method": {"program": "dft", "version": "0.2.0 for most permittivities and relaxations of superlattices", "settings": "PAW at 520 eV. Each layer is relaxed in r²SCAN as a strained bulk crystal. Its band edges are those of a dielectric-dependent hybrid, which is PBE0 with its share of exact exchange set once to the inverse of the layer's electronic permittivity in r²SCAN. r²SCAN adds the shifts from a finer k-mesh and from spin–orbit coupling. The potentials at the atoms of an r²SCAN superlattice line up the two layers, whose middles are held while the interfaces relax, and the barriers are the mean of its two interfaces'."}, "check_against_measurements": {"summary": "The barrier for holes was compared with five measured junctions (Schafranek et al., 2011; Treske et al., 2015; Baniecki et al., 2017; Kim et al., 2019; Hoffmann et al., 2026), which are too few for a verdict. Two of the five are photoemission values that their authors think 0.3 and 0.4 eV too small, and two more junctions were left out since laboratories disagree. Its mean error was 0.58 eV in a value, more than the measured values' mean size of 0.34 eV, and 0.43 eV in a change between two junctions, which beats predicting no change (0.73 eV) only through one of the five. Two barriers calculated as 1.1 eV were measured as 0.16 and 0.30 eV, and one calculated as −0.54 eV as 0.15 eV. HSE06, which hadn't been chosen beforehand, did better on the same five, with 0.37 eV in a value and 0.16 eV in a change. The barrier for electrons did worse than predicting no change, with a mean error of 1.2 eV on six junctions, whose values were derived from valence offsets and gaps, or from tunnelling fits that their authors call underestimates (Kim et al., 2017 and 2019; Cho et al., 2021). Alloys and the gaps are unchecked.", "properties": {"barrier for holes": {"bar": "missed, with too few cases, an error in a change of 0.43 eV, against a bar of 0.35 and 0.73 for predicting no change, and an error in a value of 0.58 eV, against a bar of 0.17", "least_change_taken_as_resolved": "0.75 eV"}}, "failed": {"barrier for electrons": "an error in a change of 0.83 eV, against a bar of 0.13 and 0.27 for predicting no change"}}, "warnings": "An alloy is one small ordered cell, the interfaces are undoped, and the atoms don't vibrate. Whether a layer could be grown, or would relax its strain, separate or take another structure, is untested. Each bulk layer keeps a centre of inversion, so a ferroelectric is calculated unpolarised. The superlattice's free planes can polarise. In five junctions with a titanate, barring their moves in the plane changed the r²SCAN line-up by up to 0.05 eV. Relaxed in the DFT code's r²SCAN, eleven alloys' lattice constants lay from 0.1% below to 0.8% above the interpolated ones, so an alloy's strains can be out by that much. Two B cations in equal amounts are in rock-salt order, whose gap may be far from a random alloy's. The layers share an AO plane at one interface and a BO₂ plane at the other, and the barriers are the mean of the two. Those planes leave no charge even where the cations' valences differ, so any electron gas is left out.", "definitions": "The barrier for electrons is the second layer's conduction edge less the first's, and that for holes is the first's valence edge less the second's. Of the four methods, the last is the result, and the only one that the check against measurements speaks of. The substrate only sets the lattice in the plane. Strain is positive under tension, against a lattice that in an alloy is interpolated linearly between calculated ones.", "barriers_from_the_first_layer_into_the_second_eV": {"r²SCAN": {"electrons": -0.677, "holes": 0.077}, "HSE06": {"electrons": -0.372, "holes": 0.065}, "dielectric-dependent hybrid": {"electrons": -0.497, "holes": -0.017}, "that hybrid with spin–orbit coupling": {"electrons": -0.184, "holes": -0.015}}, "calculated_alignment": "between straddling and staggered, as one barrier is under 0.1 eV", "layers": [{"material": "PbZrO₃", "is_an_ordered_model_of_an_alloy": false, "strains_along_the_cell_vectors_in_the_plane_percent": [-2.41, -2.41], "principal_strains_in_the_plane_percent": [-2.41, -2.41], "strain_along_the_growth_percent": 2.31, "mean_bonds_A": {"Zr–O": 2.095}, "mean_B_O_B_angles_degrees": {"in the plane": 153.7, "across the plane": 161.8}, "electronic_permittivity_r2scan": 5.95, "share_of_exact_exchange": 0.168, "orbitals_of_the_edges_r2scan": {"valence": {"O 2p": 0.754, "Pb 6s": 0.237}, "conduction": {"O 2s": 0.146, "O 2p": 0.086, "Zr 4s": 0.011, "Zr 5s": 0.011, "Zr 4d": 0.055, "Pb 6p": 0.689}}, "gap_eV": {"r²SCAN": 3.026, "HSE06": 3.585, "dielectric-dependent hybrid": 3.712, "that hybrid with spin–orbit coupling": 3.359}, "structure_before_relaxing_A": {"symbols": ["O", "O", "O", "O", "O", "O", "O", "O", "O", "O", "O", "O", "Zr", "Zr", "Zr", "Zr", "Pb", "Pb", "Pb", "Pb"], "cell": [[5.705, 0.0, 0.0], [0.0, 5.705, 0.0], [0.0, 0.0, 8.388993]], "positions": [[1.283625, 1.568875, -0.209737], [4.136125, 1.283625, 0.209737], [1.568875, 4.421375, -0.209737], [4.421375, 4.136125, 0.209737], [0.285233, 0.0, 2.097248], [2.567267, 2.8525, 2.097248], [1.283625, 1.568875, 4.404234], [4.136125, 1.283625, 3.984759], [1.568875, 4.421375, 4.404234], [4.421375, 4.136125, 3.984759], [-0.285233, 0.0, 6.291745], [3.137733, 2.8525, 6.291745], [0.0, 0.0, 0.0], [2.8525, 2.8525, 0.0], [0.0, 0.0, 4.194497], [2.8525, 2.8525, 4.194497], [2.8525, 0.0, 2.097248], [0.0, 2.8525, 2.097248], [2.8525, 0.0, 6.291745], [0.0, 2.8525, 6.291745]]}, "structure_after_relaxing_A": {"symbols": ["O", "O", "O", "O", "O", "O", "O", "O", "O", "O", "O", "O", "Zr", "Zr", "Zr", "Zr", "Pb", "Pb", "Pb", "Pb"], "cell": [[5.705, 0.0, 0.0], [0.0, 5.705, 0.0], [0.0, 0.0, 8.45806]], "positions": [[1.135021, 1.715823, 8.226957], [3.987521, 1.136677, 0.231103], [1.717479, 4.568323, 8.226957], [4.569979, 3.989177, 0.231103], [0.335266, 0.049116, 2.114515], [2.517234, 2.901616, 2.114515], [1.135021, 1.715823, 4.460133], [3.987521, 1.136677, 3.997927], [1.717479, 4.568323, 4.460133], [4.569979, 3.989177, 3.997927], [5.369734, -0.049116, 6.343545], [3.187766, 2.803384, 6.343545], [0.0, 0.0, 0.0], [2.8525, 2.8525, 0.0], [0.0, 0.0, 4.22903], [2.8525, 2.8525, 4.22903], [2.833425, -0.102426, 2.114515], [0.019075, 2.750074, 2.114515], [2.871575, 0.102426, 6.343545], [-0.019075, 2.954926, 6.343545]]}}, {"material": "PbZr₀.₅Ti₀.₅O₃", "is_an_ordered_model_of_an_alloy": true, "strains_along_the_cell_vectors_in_the_plane_percent": [0.0, 0.0], "principal_strains_in_the_plane_percent": [0.0, 0.0], "strain_along_the_growth_percent": -0.15, "mean_bonds_A": {"Zr–O": 2.098, "Ti–O": 1.973}, "mean_B_O_B_angles_degrees": {"in the plane": 164.8, "across the plane": 163.2}, "electronic_permittivity_r2scan": 6.69, "share_of_exact_exchange": 0.149, "orbitals_of_the_edges_r2scan": {"valence": {"O 2p": 0.76, "Pb 6s": 0.234}, "conduction": {"O 2p": 0.01, "Zr 4d": 0.22, "Ti 3d": 0.743, "Pb 6p": 0.025}}, "gap_eV": {"r²SCAN": 2.427, "HSE06": 3.277, "dielectric-dependent hybrid": 3.198, "that hybrid with spin–orbit coupling": 3.16}, "structure_before_relaxing_A": {"symbols": ["O", "O", "O", "O", "O", "O", "O", "O", "O", "O", "O", "O", "Zr", "Ti", "Ti", "Zr", "Pb", "Pb", "Pb", "Pb"], "cell": [[5.705, 0.0, 0.0], [0.0, 5.705, 0.0], [0.0, 0.0, 8.068]], "positions": [[1.283625, 1.568875, -0.201702], [4.136125, 1.283625, 0.201702], [1.568875, 4.421375, -0.201702], [4.421375, 4.136125, 0.201702], [0.285247, 0.0, 2.017], [2.567253, 2.8525, 2.017], [1.283625, 1.568875, 4.235702], [4.136125, 1.283625, 3.832298], [1.568875, 4.421375, 4.235702], [4.421375, 4.136125, 3.832298], [-0.285247, 0.0, 6.051], [3.137747, 2.8525, 6.051], [0.0, 0.0, 0.0], [2.8525, 2.8525, 0.0], [0.0, 0.0, 4.034], [2.8525, 2.8525, 4.034], [2.8525, 0.0, 2.017], [0.0, 2.8525, 2.017], [2.8525, 0.0, 6.051], [0.0, 2.8525, 6.051]]}, "structure_after_relaxing_A": {"symbols": ["O", "O", "O", "O", "O", "O", "O", "O", "O", "O", "O", "O", "Zr", "Ti", "Ti", "Zr", "Pb", "Pb", "Pb", "Pb"], "cell": [[5.705, 0.0, 0.0], [0.0, 5.705, 0.0], [-0.029146, 0.0, 8.055781]], "positions": [[1.34782, 1.564111, 7.82337], [4.131814, 1.368447, 0.227367], [1.54404, 4.336553, 7.828414], [4.328034, 4.140889, 0.232411], [0.289001, 0.013964, 2.078352], [2.548926, 2.866464, 1.949538], [1.264741, 1.484053, 4.255258], [4.214893, 1.288389, 3.795479], [1.460961, 4.416611, 4.260302], [4.411113, 4.220947, 3.800524], [5.386854, -0.013964, 5.977429], [3.126928, 2.838536, 6.106243], [0.0, 0.0, 0.0], [2.8525, 2.8525, 0.0], [-0.014573, 0.0, 4.027891], [2.837927, 2.8525, 4.027891], [2.882372, -0.033538, 2.007376], [-0.044445, 2.818962, 2.020515], [2.793482, 0.033538, 6.048406], [0.015299, 2.886038, 6.035266]]}}], "superlattice": {"thicknesses_A": {"PbZr₀.₅Ti₀.₅O₃": 22.2, "PbZrO₃": 27.5}, "atoms_held": [1, 3, 6, 8, 11, 14, 17, 20, 23, 26, 29, 31, 34, 36, 39, 42, 45, 48, 51, 53, 56, 59, 63, 66, 70, 73, 76, 79, 82, 85, 89, 92, 95, 98, 102, 105, 108, 111, 115, 118], "structure_before_relaxing_A": {"symbols": ["O", "O", "O", "O", "O", "O", "O", "O", "O", "O", "O", "O", "O", "O", "O", "O", "O", "O", "O", "O", "O", "O", "O", "O", "O", "O", "O", "O", "O", "O", "O", "O", "O", "Zr", "Zr", "Zr", "Ti", "Ti", "Ti", "Ti", "Ti", "Zr", "Zr", "Zr", "Pb", "Pb", "Pb", "Pb", "Pb", "Pb", "Pb", "Pb", "Pb", "Pb", "Pb", "O", "O", "O", "O", "O", "O", "O", "O", "O", "O", "O", "O", "O", "O", "O", "O", "O", "O", "O", "O", "O", "O", "O", "O", "O", "O", "O", "O", "O", "O", "O", "O", "O", "O", "O", "O", "O", "O", "O", "Zr", "Zr", "Zr", "Zr", "Zr", "Zr", "Zr", "Zr", "Zr", "Zr", "Zr", "Zr", "Zr", "Pb", "Pb", "Pb", "Pb", "Pb", "Pb", "Pb", "Pb", "Pb", "Pb", "Pb", "Pb", "Pb"], "cell": [[5.705, 0.0, 0.0], [0.0, 5.705, 0.0], [-0.080152, 0.0, 49.642093]], "positions": [[1.296814, 1.564111, 49.409682], [1.34782, 1.564111, 7.82337], [1.318674, 1.564111, 15.879151], [4.102668, 1.368447, 8.283148], [4.073522, 1.368447, 16.338929], [1.493034, 4.336553, 49.414726], [1.54404, 4.336553, 7.828414], [1.514894, 4.336553, 15.884195], [4.298888, 4.140889, 8.288192], [4.269742, 4.140889, 16.343973], [0.289001, 0.013964, 2.078352], [0.259855, 0.013964, 10.134133], [0.230709, 0.013964, 18.189914], [2.548926, 2.866464, 1.949538], [2.51978, 2.866464, 10.005319], [2.490634, 2.866464, 18.0611], [1.264741, 1.484053, 4.255258], [1.235595, 1.484053, 12.311039], [1.206449, 1.484053, 20.36682], [4.214893, 1.288389, 3.795479], [4.185747, 1.288389, 11.85126], [4.156601, 1.288389, 19.907041], [1.460961, 4.416611, 4.260302], [1.431815, 4.416611, 12.316083], [1.402669, 4.416611, 20.371864], [4.411113, 4.220947, 3.800524], [4.381967, 4.220947, 11.856305], [4.352821, 4.220947, 19.912086], [5.386854, 5.691036, 5.977429], [5.357708, 5.691036, 14.03321], [3.126928, 2.838536, 6.106243], [3.097782, 2.838536, 14.162024], [3.068636, 2.838536, 22.217805], [-0.0, -0.0, -0.0], [5.675854, -0.0, 8.055781], [5.646708, -0.0, 16.111562], [2.823354, 2.8525, 8.055781], [2.794208, 2.8525, 16.111562], [5.690427, -0.0, 4.027891], [5.661281, -0.0, 12.083672], [5.632135, -0.0, 20.139453], [2.837927, 2.8525, 4.027891], [2.808781, 2.8525, 12.083672], [2.779635, 2.8525, 20.139453], [2.882372, 5.671462, 2.007376], [2.853226, 5.671462, 10.063157], [2.82408, 5.671462, 18.118938], [5.660555, 2.818962, 2.020515], [5.631409, 2.818962, 10.076296], [5.602263, 2.818962, 18.132077], [2.793482, 0.033538, 6.048406], [2.764336, 0.033538, 14.104187], [0.015299, 2.886038, 6.035266], [-0.013847, 2.886038, 14.091047], [5.662007, 2.886038, 22.146828], [1.05487, 1.715823, 24.03681], [1.05487, 1.715823, 32.49487], [1.05487, 1.715823, 40.95293], [3.90737, 1.136677, 24.499016], [3.90737, 1.136677, 32.957076], [3.90737, 1.136677, 41.415136], [3.987521, 1.136677, 0.231103], [1.637328, 4.568323, 24.03681], [1.637328, 4.568323, 32.49487], [1.637328, 4.568323, 40.95293], [4.489828, 3.989177, 24.499016], [4.489828, 3.989177, 32.957076], [4.489828, 3.989177, 41.415136], [4.569979, 3.989177, 0.231103], [0.255114, 0.049116, 26.382428], [0.255114, 0.049116, 34.840488], [0.255114, 0.049116, 43.298548], [2.437083, 2.901616, 26.382428], [2.437083, 2.901616, 34.840488], [2.437083, 2.901616, 43.298548], [1.05487, 1.715823, 28.728046], [1.05487, 1.715823, 37.186106], [1.05487, 1.715823, 45.644166], [3.90737, 1.136677, 28.26584], [3.90737, 1.136677, 36.7239], [3.90737, 1.136677, 45.18196], [1.637328, 4.568323, 28.728046], [1.637328, 4.568323, 37.186106], [1.637328, 4.568323, 45.644166], [4.489828, 3.989177, 28.26584], [4.489828, 3.989177, 36.7239], [4.489828, 3.989177, 45.18196], [5.289583, 5.655884, 22.153398], [5.289583, 5.655884, 30.611458], [5.289583, 5.655884, 39.069518], [5.289583, 5.655884, 47.527578], [3.107615, 2.803384, 30.611458], [3.107615, 2.803384, 39.069518], [3.107614, 2.803384, 47.527578], [5.624849, -0.0, 24.267913], [5.624848, -0.0, 32.725973], [5.624848, -0.0, 41.184033], [2.772348, 2.8525, 24.267913], [2.772348, 2.8525, 32.725973], [2.772348, 2.8525, 41.184033], [2.8525, 2.8525, 0.0], [5.624848, -0.0, 28.496943], [5.624849, -0.0, 36.955003], [5.624848, -0.0, 45.413063], [2.772348, 2.8525, 28.496943], [2.772348, 2.8525, 36.955003], [2.772348, 2.8525, 45.413063], [2.753274, 5.602574, 26.382428], [2.753274, 5.602574, 34.840488], [2.753274, 5.602574, 43.298548], [5.643924, 2.750074, 26.382428], [5.643924, 2.750074, 34.840488], [-0.061077, 2.750074, 43.298548], [2.791424, 0.102426, 22.153398], [2.791424, 0.102426, 30.611458], [2.791424, 0.102426, 39.069518], [2.791424, 0.102426, 47.527578], [5.605774, 2.954926, 30.611458], [5.605774, 2.954926, 39.069518], [5.605774, 2.954926, 47.527578]]}, "structure_after_relaxing_A": {"symbols": ["O", "O", "O", "O", "O", "O", "O", "O", "O", "O", "O", "O", "O", "O", "O", "O", "O", "O", "O", "O", "O", "O", "O", "O", "O", "O", "O", "O", "O", "O", "O", "O", "O", "Zr", "Zr", "Zr", "Ti", "Ti", "Ti", "Ti", "Ti", "Zr", "Zr", "Zr", "Pb", "Pb", "Pb", "Pb", "Pb", "Pb", "Pb", "Pb", "Pb", "Pb", "Pb", "O", "O", "O", "O", "O", "O", "O", "O", "O", "O", "O", "O", "O", "O", "O", "O", "O", "O", "O", "O", "O", "O", "O", "O", "O", "O", "O", "O", "O", "O", "O", "O", "O", "O", "O", "O", "O", "O", "O", "Zr", "Zr", "Zr", "Zr", "Zr", "Zr", "Zr", "Zr", "Zr", "Zr", "Zr", "Zr", "Zr", "Pb", "Pb", "Pb", "Pb", "Pb", "Pb", "Pb", "Pb", "Pb", "Pb", "Pb", "Pb", "Pb"], "cell": [[5.705, 0.0, 0.0], [0.0, 5.705, 0.0], [-0.080152, 0.0, 49.642093]], "positions": [[1.069372, 1.708223, 49.320262], [1.34782, 1.564111, 7.82337], [1.359644, 1.496453, 15.86341], [4.102668, 1.368447, 8.283148], [4.069973, 1.342449, 16.294551], [1.61487, 4.567728, 49.378804], [1.54404, 4.336553, 7.828414], [1.465121, 4.263009, 15.902338], [4.298888, 4.140889, 8.288192], [4.260301, 4.121985, 16.312793], [0.242544, -0.080753, 2.057783], [0.259855, 0.013964, 10.134133], [0.141276, -0.112054, 18.198094], [2.5946, 2.720656, 1.99324], [2.51978, 2.866464, 10.005319], [2.54372, 2.725817, 18.062242], [1.372204, 1.346185, 4.2588], [1.235595, 1.484053, 12.311039], [1.225928, 1.412423, 20.326419], [4.266252, 1.309423, 3.863253], [4.185747, 1.288389, 11.85126], [4.127437, 1.241993, 19.965589], [1.36084, 4.287084, 4.245618], [1.431815, 4.416611, 12.316083], [1.33397, 4.345719, 20.346776], [4.367444, 4.24243, 3.840414], [4.381967, 4.220947, 11.856305], [4.339209, 4.179168, 19.984476], [5.404497, 5.613305, 5.984497], [5.357708, 5.691036, 14.03321], [3.122213, 2.767767, 6.12113], [3.097782, 2.838536, 14.162024], [3.063473, 2.732927, 22.209324], [-0.007126, 0.058353, -0.058862], [5.675854, 0.0, 8.055781], [5.645823, 0.052059, 16.105254], [2.823354, 2.8525, 8.055781], [2.802273, 2.904305, 16.093886], [5.681095, 0.079694, 4.039359], [5.661281, 0.0, 12.083672], [5.641254, 0.080748, 20.162269], [2.843627, 2.919915, 4.058637], [2.808781, 2.8525, 12.083672], [2.757059, 2.9228, 20.135522], [2.838877, 5.877397, 2.054467], [2.853226, 5.671462, 10.063157], [2.838499, 5.933102, 18.111137], [5.692409, 3.077045, 2.080352], [5.631409, 2.818962, 10.076296], [5.601649, 3.091745, 18.160563], [2.792469, 0.168036, 6.069235], [2.764336, 0.033538, 14.104187], [0.006321, 3.033407, 6.038927], [-0.013847, 2.886038, 14.091047], [5.593172, 3.061002, 22.152929], [1.03792, 1.73057, 24.102165], [1.05487, 1.715823, 32.49487], [1.056697, 1.715363, 40.931778], [3.871186, 1.095775, 24.465735], [3.90737, 1.136677, 32.957076], [3.907158, 1.140378, 41.400276], [3.945783, 1.109826, 0.115417], [1.640669, 4.571286, 24.052054], [1.637328, 4.568323, 32.49487], [1.633556, 4.568166, 40.934273], [4.513976, 3.964167, 24.465072], [4.489828, 3.989177, 32.957076], [4.487669, 3.992844, 41.400342], [4.588708, 3.976808, 0.131274], [0.230969, 0.018158, 26.385595], [0.255114, 0.049116, 34.840488], [0.252726, 0.048216, 43.270605], [2.457334, 2.907413, 26.400532], [2.437083, 2.901616, 34.840488], [2.434986, 2.894726, 43.26646], [1.056718, 1.714736, 28.726108], [1.05487, 1.715823, 37.186106], [1.061871, 1.713677, 45.605056], [3.902002, 1.134247, 28.278603], [3.90737, 1.136677, 36.7239], [3.903995, 1.144523, 45.141395], [1.634091, 4.568099, 28.732788], [1.637328, 4.568323, 37.186106], [1.620651, 4.563366, 45.602466], [4.491761, 3.987865, 28.286692], [4.489828, 3.989177, 36.7239], [4.483559, 4.000125, 45.131809], [5.330806, 5.618114, 22.150026], [5.292979, 5.659168, 30.61516], [5.289583, 5.655884, 39.069518], [5.278138, 5.641243, 47.47882], [3.104762, 2.810287, 30.618548], [3.107615, 2.803384, 39.069518], [3.117839, 2.796152, 47.463466], [5.633389, 0.017146, 24.268909], [5.624848, 0.0, 32.725973], [5.624937, 0.004699, 41.169968], [2.766828, 2.858462, 24.29793], [2.772348, 2.8525, 32.725973], [2.770241, 2.856858, 41.166503], [2.849222, 2.899764, -0.093151], [5.620561, 0.004575, 28.503312], [5.624849, 0.0, 36.955003], [5.623502, 0.015351, 45.373212], [2.77627, 2.854971, 28.514636], [2.772348, 2.8525, 36.955003], [2.766114, 2.867933, 45.361384], [2.744877, 5.617135, 26.392325], [2.753274, 5.602574, 34.840488], [2.756058, 5.621639, 43.273501], [5.654345, 2.784844, 26.382757], [5.643924, 2.750074, 34.840488], [-0.069722, 2.767958, 43.271859], [2.833845, 0.159628, 22.161842], [2.788921, 0.096663, 30.616045], [2.791424, 0.102426, 39.069518], [2.790465, 0.157459, 47.481751], [5.60928, 2.955449, 30.614342], [5.605774, 2.954926, 39.069518], [5.603348, 3.013662, 47.472506]]}}, "run_times": ["r²SCAN relaxation of a strained layer in the DFT code, 4 runs (20 atoms): 43 to 196 s each on 16 vCPUs (AMD EPYC, Intel Xeon).", "r²SCAN bands and permittivity of a strained layer in the DFT code, 2 runs (20 atoms): 139 to 241 s each on 16 vCPUs (AMD EPYC, Intel Xeon).", "r²SCAN, HSE06, dielectric-dependent hybrid and spin–orbit levels of a strained layer in the DFT code, 2 runs (20 atoms): 160 to 244 s each on 16 vCPUs (Intel Xeon).", "r²SCAN relaxation of the superlattice (120 atoms): 398 s on 16 vCPUs (Intel Xeon)."]}